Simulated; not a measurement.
{"formula": "V3Ir", "space_group": "Pm-3n", "property": "relaxed structure and ground state", "method": {"name": "OFR2", "program": "VASP 6.6.1", "in_general": "The crystal is relaxed with density functional theory in VASP, a plane-wave PAW code, using OFR2, a meta-GGA functional that takes the density's Laplacian in place of the orbitals' kinetic energy, with spin. DFT starts from a learned potential's guess (PET-MAD or PET-OMat) where that lies near the starting structure, and from the starting structure too where the guess goes far. A few collinear magnetic orders are tried wherever a moment survives, and the relaxation keeps the starting symmetry unless such an order lowers it. All this is at 0 K, for perfectly ordered crystals, without zero-point energy, spin–orbit coupling, a Hubbard U or long-range dispersion forces. VASP gives the energies, forces and stresses, and our own optimiser moves the atoms and the cell, with the stress corrected for the finite cutoff. In our tests 14 of 17 magnets with up to four atoms gave a result, for 4 to 38 core-hours each, and most larger ones hadn't after three hours on 16 CPUs. Its stress missed its energy's slope by enough to move the volumes of elemental H, Mn and Fe by 4 to 5%, and its forces on Zr were noisy by up to 0.08 eV/Å. Two elements that it doesn't take here converged in it to energies that seem too low by over 0.1 eV per atom, and a compound could do the same.", "caveats": ["In our tests this functional took one or more elements, which it isn't run on, to energies that seem too low by over 0.1 eV per atom. A compound could do the same."]}, "structure": {"cell": {"a": 4.739}, "sites": [["V", "6c", 0.25, 0, 0.5], ["Ir", "2a", 0, 0, 0]], "relaxed_in": "OFR2", "starting_structure": "a measured one from the Crystallography Open Database", "before_relaxation": {"space_group": "Pm-3n", "cell": {"a": 4.786}, "sites": [["V", "6c", 0.25, 0, 0.5], ["Ir", "2a", 0, 0, 0]]}}, "values": {"volume_Å3_per_atom": 13.3, "density_g_per_cm3": 10.77, "formation_energy_eV_per_atom": -0.532, "band_gap_eV": 0.0, "magnetic_order": "none"}, "measured": ["Measured at an unlisted temperature: a = 4.786 Å (Giessen et al., Journal of the Less-Common Metals 13, 62, 1967; COD 1523683). The relaxed volume is 2.9% smaller."], "notes_on_the_results": {"notes": ["Relaxed V₃Ir: space group Pm-3n, 8 atoms in the primitive cell, 13.30 Å³ per atom, 10.77 g/cm³", "Neighbours: V has 10 V (2 at 2.37 and 8 at 2.90 Å) and 4 Ir at 2.65 Å. Ir has 12 V at 2.65 Å [icosahedron].", "Formation energy: −0.532 eV per atom, from bcc V (space group Im-3m) and fcc Ir (space group Fm-3m).", "Magnetism: no moments. No lower state came from starting with parallel or opposed spins.", "Band gap (OFR2): none, so it is a metal. The density of states at the Fermi level, averaged over about 0.1 eV, is 0.48 per eV per atom."]}, "run_times": {"this_calculation": ["VASP, OFR2 single point, 7 runs (8 atoms): from 1.7 min (54 k-points, spin-polarised, light settings) to 5.9 min (256 k-points, spin-polarised, light settings) on 4 vCPUs, summing to 28 min.", "VASP, OFR2 single point, 3 runs (16 atoms, 128 k-points, spin-polarised, light settings): 6.0 to 9.4 min each on 16 vCPUs (AMD EPYC), summing to 23 min.", "The learned potential PET-OMat, finite-difference Hessian to precondition DFT's relaxation (8 atoms): 12 s on 4 vCPUs (AMD EPYC).", "VASP, OFR2 relaxation (8 atoms, 256 k-points, 3 steps): 5.3 min on 4 vCPUs (AMD EPYC).", "VASP, OFR2 single point with band energies (8 atoms, 500 k-points, bands at 72 k-points): 93 s on 16 vCPUs (Intel Xeon).", "Together these used 8.7 vCPU-hours."]}}